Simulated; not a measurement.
{"formula": "Pm2O3", "space_group": "P-3m1", "property": "band gap under pressure", "method": {"name": "r²SCAN, from cells of slightly less and more volume with the shape and atoms relaxed, at 0 K", "program": "our DFT code", "known_error": "In our tests of r²SCAN on nine mostly stiff crystals without moments, the gap's dE/d ln V was on average 1.0 eV from the measured one and its dE/dP 7 meV per GPa, though a soft crystal's error per GPa can be many times that; none of those tests used our PAW files with 4f in the core."}, "notes": ["With 4f held in the core, the band edges are those of the other electrons, and the real crystal may have a 4f level between them.", "The remaining notes are on the crystal's structure and ground state.", "A real form can lie above another if it is made at high pressure or temperature. DFT can also misrank two forms, as r²SCAN puts rutile above anatase, and hcp Co above bcc.", "Pm is calculated as trivalent, with its 4f electrons held in the core, so their moment and levels are left out. Its PAW file is pslibrary's, regenerated with an added f projector that was set by agreement with VASP.", "The gap in r²SCAN is usually too narrow, but the 4f levels that are left out, above all Pr's and Tb's, can really lie inside a wide gap, and make the real one narrower still."], "caution": "Some of these results are doubtful; see the notes after them.", "values": {"gap_slope_with_pressure_meV_per_GPa": 12.1, "gap_slope_with_log_volume_eV": -1.63, "least_direct_gap_slope_with_log_volume_eV": -0.05, "hydrostatic_bulk_modulus_GPa": 134}, "structure": {"cell": {"a": 3.812, "c": 5.983}, "sites": [["Pm", "2d", "1/3", "2/3", 0.2481], ["O", "1a", 0, 0, 0], ["O", "2d", "1/3", "2/3", 0.6455]], "relaxed_in": "r²SCAN", "starting_structure": "a calculated one from the Materials Project"}, "ground_state": {"method": "r²SCAN", "program": "our DFT code", "energy_above_hull_meV_per_atom": 11, "band_gap_eV": 4.32, "magnetic_order_without_4f_moments": "none"}, "notes_on_the_results": {"notes": ["With 2% less and more volume (steps of 0.02 in ln V), and the shape and atoms relaxed, the pressure changes by +2.78 and −2.58 GPa, which is a bulk modulus of 134 GPa. Each 1% of volume changes a by 0.20% and c by 0.60%.", "The r²SCAN gap changes by +31 meV when squeezed and by −34 meV when stretched, so dE/d ln V is −1.63 eV and dE/dP is 12.1 meV per GPa.", "The least direct gap changes by 0 meV when squeezed and by −2 meV when stretched, so its dE/d ln V is −0.05 eV and its dE/dP is 0.4 meV per GPa. The two sides differ, so that slope is rough.", "A slope of under 1 eV in the volume is within the method's error, so even its sign is unsure.", "The remaining notes are on the crystal's structure and ground state.", "The crystal lies 11 meV per atom above another structure of this formula, one from the Materials Project in space group Ia-3."]}, "run_times": {"this_property": ["Our DFT code, r²SCAN relaxation in a fixed cell, 7 runs (5 atoms, 700 k-points): from 12 s (1 step) to 19 s (4 steps) on 4 vCPUs (Intel Xeon), summing to 1.8 min.", "Our DFT code, r²SCAN single point with band energies, 3 runs (5 atoms, 144 k-points, bands at 40 k-points): 7 s each on 4 vCPUs (Intel Xeon), summing to 21 s.", "Together these used 8.5 vCPU-minutes."]}}